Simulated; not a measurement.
{"formula": "Ba2AuHfSe5", "space_group": "Cmc2_1", "property": "band gap", "method": {"name": "HSE06, without phonons or spin–orbit coupling, but for the values that name the coupling", "program": "dft", "known_error": "In our tests HSE06 closed several narrow gaps, of up to 0.3 eV, and an optical one of 0.75 eV. A zero can also be false where the real crystal has a lower symmetry."}, "notes": ["The calculation keeps the crystal's symmetry, so it could miss a gap that needs orbitals or charges to order, or atoms to pair."], "values": {"band_gap_eV": 0.0, "band_gap_with_spin_orbit_eV": 0.0}, "structure": {"cell": {"a": 4.019, "b": 19.348, "c": 12.936}, "sites": [["Ba", "4a", 0, 0.123, 0], ["Ba", "4a", 0, 0.1235, 0.3904], ["Au", "4a", 0, 0.4598, 0.1147], ["Hf", "4a", 0, 0.2155, 0.6954], ["Se", "4a", 0, 0.0726, 0.7209], ["Se", "4a", 0, 0.291, 0.0547], ["Se", "4a", 0, 0.2924, 0.334], ["Se", "4a", 0, 0.3494, 0.6962], ["Se", "4a", 0, 0.498, 0.4363]], "relaxed_in": "r²SCAN+rVV10", "starting_structure": "a calculated one from the Alexandria database"}, "ground_state": {"method": "r²SCAN+rVV10", "program": "dft", "energy_above_hull_meV_per_atom": 77, "band_gap_eV": 0.0, "band_gap_with_spin_orbit_eV": 0.0, "magnetic_order": "none"}, "notes_on_the_results": {"notes": ["When HSE06 is made self-consistent with spin–orbit coupling, there is still no gap."]}, "run_times": {"this_property": ["HSE06 single point with band energies (18 atoms, 60 k-points, bands at 6 k-points): 2.0 min on 32 vCPUs (Intel Xeon).", "r²SCAN+SOC single point with band energies (18 atoms, 81 k-points, with a search for the band edges over many further k-points): 59 s on 16 vCPUs (AMD EPYC).", "HSE06+SOC single point with band energies (18 atoms, 60 k-points, bands at 3 k-points): 56 min on 8 vCPUs (Intel Xeon).", "r²SCAN single point (18 atoms, 20 k-points): 44 s on 4 vCPUs (Intel Xeon).", "r²SCAN single point (18 atoms, 180 k-points): 26 s on 16 vCPUs (AMD EPYC).", "r²SCAN single point with band energies (18 atoms, 80 k-points, bands at 122 k-points): 45 s on 16 vCPUs (AMD EPYC).", "Together these used 9.1 vCPU-hours."]}}